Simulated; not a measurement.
{"material": "amorphous Si₃₀Te₅₀Se₂₀", "nominal_atomic_percent": {"Se": 20.0, "Si": 30.0, "Te": 50.0}, "how_its_cells_were_made": "A learned potential (a NEP) cooled 6 melts of about 100 atoms (starting temperature 1200 K) at 0.7 K/ps, under 0.3 GPa, and another, PET-MAD, annealed them. VASP, in r²SCAN+rVV10 without spin, then relaxed each glass's atoms and volume at 0 K. The melts were cooled under a load, which was chosen to bring six trial glasses near their measured densities. So fast a quench leaves more disorder than a real glass has, and the composition may really crystallise or unmix.", "cell": "Number 1 of 6. One cell's values scatter about the glass's.", "atoms_in_the_cell": {"Se": 20, "Si": 30, "Te": 50}, "structure": {"method": "A learned potential's quench, last relaxed in r²SCAN+rVV10 by our DFT code.", "cubic_cell_side_angstrom": 15.087, "positions_angstrom": {"Se": [[4.91, 0.99, 14.03], [3.4, 6.7, 11.7], [14.0, 4.25, 3.07], [5.97, 8.37, 13.49], [2.63, 3.87, 5.76], [3.28, 13.87, 4.37], [3.79, 3.36, 1.73], [3.88, 11.35, 13.61], [7.18, 11.86, 12.61], [1.83, 0.34, 7.12], [8.61, 8.07, 4.28], [14.36, 9.48, 3.12], [9.9, 0.65, 3.52], [7.08, 9.65, 6.92], [14.13, 5.16, 6.49], [3.97, 3.38, 9.36], [12.13, 3.91, 9.46], [4.5, 12.91, 7.92], [9.58, 2.34, 11.41], [13.85, 3.9, 14.55]], "Si": [[5.03, 4.88, 2.93], [7.52, 7.33, 12.19], [3.89, 14.57, 6.48], [12.61, 3.51, 1.37], [5.5, 10.32, 12.34], [12.99, 3.73, 5.07], [0.15, 13.31, 0.16], [10.82, 8.04, 10.43], [12.11, 5.24, 7.6], [2.37, 4.4, 8.02], [0.04, 14.33, 11.42], [13.82, 1.61, 14.3], [8.37, 0.63, 1.93], [13.03, 10.09, 1.36], [5.86, 12.23, 14.45], [8.83, 0.65, 10.06], [1.23, 14.39, 5.2], [6.19, 14.48, 0.02], [9.88, 3.39, 9.37], [1.83, 7.61, 10.35], [6.6, 7.99, 5.41], [5.05, 8.43, 3.69], [5.48, 2.84, 0.22], [8.82, 10.06, 5.45], [15.0, 11.67, 3.17], [6.36, 14.22, 8.27], [2.17, 2.5, 10.51], [1.63, 5.76, 12.8], [7.54, 2.74, 1.4], [3.94, 5.57, 4.92]], "Te": [[1.64, 6.35, 0.17], [13.08, 1.25, 5.57], [10.64, 4.46, 5.7], [5.19, 10.93, 3.25], [9.45, 7.26, 14.0], [10.03, 10.05, 14.33], [0.92, 0.59, 0.04], [9.85, 13.5, 10.41], [6.96, 5.01, 11.47], [14.03, 10.64, 9.51], [10.67, 4.99, 1.8], [5.9, 5.84, 6.52], [14.94, 12.29, 12.95], [1.88, 12.23, 1.65], [7.2, 3.8, 3.65], [9.47, 1.48, 7.76], [14.81, 6.74, 11.43], [5.33, 4.91, 13.93], [8.57, 12.93, 7.99], [11.27, 6.22, 12.17], [2.73, 7.72, 4.35], [5.98, 0.86, 6.43], [11.96, 7.69, 8.22], [0.35, 3.23, 8.95], [8.42, 8.85, 10.41], [10.96, 13.03, 4.74], [13.62, 9.06, 14.24], [15.04, 12.2, 5.6], [4.89, 9.86, 9.95], [2.16, 6.94, 7.97], [13.32, 0.95, 11.9], [1.27, 8.96, 14.66], [2.43, 0.0, 11.03], [8.28, 12.33, 4.45], [14.92, 0.64, 3.6], [6.06, 14.8, 2.51], [12.03, 1.09, 0.95], [2.14, 10.15, 10.28], [11.56, 10.42, 10.87], [6.96, 10.78, 1.14], [5.68, 7.02, 1.69], [9.12, 3.98, 14.88], [10.62, 9.72, 1.91], [11.21, 10.48, 6.06], [6.35, 0.33, 10.47], [13.15, 12.75, 1.68], [14.15, 13.36, 9.24], [1.86, 3.25, 12.88], [8.56, 5.42, 8.91], [8.69, 14.66, 14.69]]}}, "density": {"method": "The volume that VASP's r²SCAN+rVV10 gave after the learned potential's quench.", "known_error": "It was about 4% under the measured density in 32 chalcogenide glasses and films.", "g_per_cm3": 4.26}, "thermal_conductivity": {"method": "Calculated by the harmonic theory of Allen and Feldman, in r²SCAN+rVV10 without spin, by our plane-wave PAW DFT code. That relaxed the cell's atoms again at its volume, to 0.003 eV/Å, and found its force constants by perturbation theory, at 300 eV and Γ. They were interpolated to 4×4×4 wavevectors, with the long-ranged forces of the Born charges. A mode's diffusivity sums its couplings to the others by the heat flux, and we gave that sum's delta function a Gaussian's standard deviation of 0.37 meV, which is four spacings of the lower half of the modes. The modes have Bose–Einstein statistics, and the structure is frozen at every temperature. Anharmonicity, the long free paths of sound waves, any electrons' heat and a film's interfaces are left out.", "known_error": "It usually reads low, and it failed its check on changes. For about 35 chalcogenide glasses and films at room temperature, it gave a median of about 0.75 of the measured value, and 0.6 to 1.15 for eight in ten. Most bulk selenides read about 0.7, as did Ge₂Sb₂Te₅, the best-measured film, while one laboratory's films and two Te-rich glasses mostly read high. It followed the changes among bulk Ge–Ga–Se glasses, but among like tellurides it did worse than assuming none. Other temperatures are unchecked, and many such glasses soften or crystallise below 600 K.", "at_300_k_w_per_m_k": 0.12, "along_x_y_and_z_at_300_k_w_per_m_k": [0.11, 0.133, 0.118], "by_temperature_w_per_m_k": {"100 K": 0.108, "150 K": 0.114, "200 K": 0.117, "250 K": 0.119, "300 K": 0.12, "400 K": 0.122, "500 K": 0.122, "600 K": 0.123}}, "dielectric_response": {"method": "Perturbation theory in r²SCAN+rVV10 by our DFT code, on one shifted k-point, with the ions' part from the harmonic modes at Γ. One soft mode can dominate that part in a cell.", "known_error": "These weren't checked against measurements, and defect levels in a quenched cell's gap can inflate them. In 99 chalcogenide cells the electronic constant was a median 6% above that of a method in VASP, and the static one 9%. In this cell, the program warned that the k-points may be too few for this response.", "electronic_dielectric_constant": 7.89, "static_dielectric_constant": 10.9, "mean_born_charges_e": {"Se": -1.47, "Si": 1.96, "Te": -0.59}}, "run_times": ["r²SCAN+rVV10 relaxation, perturbation theory with a field and Allen–Feldman sums in our DFT code (100 atoms): 1,081 s on 16 vCPUs (AMD EPYC)."]}